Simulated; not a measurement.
{"formula": "CrFe2", "space_group": "P-3m1", "property": "magnetocrystalline anisotropy and orbital moments", "method": {"name": "r²SCAN with spin–orbit coupling, in the projected form, by second variation, summed by tetrahedra", "program": "dft", "known_error": "On 20 ferromagnetic metals in our tests, given their measured structures and orders, it had the measured easy direction for 16 and the anisotropy constant within a factor of two for 10, but another order can reverse its sign. r²SCAN has no unique form for spins that can tilt. On 60 random magnets with small cells, in the DFT code but with smearing, older PAW data and coarser k-meshes, the spin–orbit part in its multicollinear form, which we trust less, differed from the projected form's by a median of 21%, and had the other sign for 6. In the projected form, second variation came within 10% of self-consistent runs for 56 of the 58 of those that had both."}, "notes": ["In the calculated order, spins are parallel out to 2.43 Å, and opposed in all of the Cr–Fe pairs at 2.47 Å and in none of the Fe–Fe pairs at 2.47 Å. The real crystal's pattern can be another.", "The anisotropy is for 0 K, and includes the dipolar energy. We haven't tested the orbital moments against measurements.", "The remaining notes are on the crystal's structure and ground state.", "r²SCAN puts the magnetic metals Cr, Fe and Co too low in energy beside many of their compounds, so one that has been made can seem unstable, most of all where that element is among its competing phases.", "r²SCAN can give a metal moments that are too large, or that the real one lacks, and can choose the wrong order."], "caution": "Some of these results are doubtful; see the notes after them.", "values": {"anisotropy_constant_MJ_per_m3": -0.0012, "anisotropy_energy_meV_per_magnetic_atom": -0.0001, "easy_plane_at_right_angles_to": "c", "direction_is_clear_of_the_k_point_error": false, "spin_magnetisation_T": 1.36, "orbital_moments_μB": {"spins along c": {"Cr": -0.023, "Fe": 0.044}, "spins along a": {"Cr": -0.002, "Fe": 0.047}}}, "structure": {"cell": {"a": 4.038, "c": 2.432}, "sites": [["Cr", "1a", 0, 0, 0], ["Fe", "2d", "1/3", "2/3", 0.3318]], "relaxed_in": "r²SCAN", "starting_structure": "a calculated one from the Alexandria database"}, "ground_state": {"method": "r²SCAN", "program": "dft", "energy_above_hull_meV_per_atom": 190, "magnetic_order": "ferrimagnetic"}, "notes_on_the_results": {"notes": ["Spin–orbit coupling is added to the collinear state by second variation. In r²SCAN the spin moments within atomic spheres are Cr −0.79, Fe 2.55 μB. The magnetic atoms are taken to be those of Cr and Fe.", "The spins come out lying in the plane at right angles to c. Along c they cost 0.0001 meV per magnetic atom more, so K = −0.0012 MJ/m³, to within about 0.0193 from the k-points and how they are summed. K is too near its error, so which direction is easier isn't settled.", "In meV per magnetic atom, the energy along a less that along c is made of −0.0328 from spin–orbit coupling in second variation with smearing, −0.0004 from removing the smearing and +0.0331 from the dipolar fields between the atoms (without a sample's shape). Half the change in each element's spin–orbit energy is Cr −0.0184, Fe −0.0142. That splits what two elements cause together equally between them, and would add up to the first part if second order were exact.", "Orbital moments are means over a site's atoms, projected on orthogonalised (Löwdin) atomic orbitals, in second variation, and positive where parallel to the atom's spin.", "The anisotropy field 2|K|/M would be 0.0022 T, but no field, magnetic hardness or energy product is given as a value, since K's sign isn't settled.", "The dipolar part is summed over the spin density of the run without spin–orbit coupling. It leaves out each atom's field on itself, taking an atom to be all the points that lie nearest to it.", "In its projected form, r²SCAN sees the spin density only along the direction that is being tested, so a tilt of the spins away from that direction has no exchange field.", "The finest k-mesh has 9,000 points. The directions' energies are summed on it by tetrahedra, which have no smearing but converge more slowly with the k-mesh. The density, the spin and orbital moments and the elements' shares have a Gaussian smearing of 0.1 eV. The PAW data and the cutoff, of 561 eV, are the defaults of the DFT code.", "The remaining notes are on the crystal's structure and ground state.", "Learned potentials relaxed some other structures of this formula and put them higher, and DFT didn't calculate them, so one may still be lower."]}, "run_times": {"this_property": ["r²SCAN single point (3 atoms, 1,125 k-points, spin-polarised): 7 s on 4 vCPUs (Intel Xeon).", "NumPy and SciPy, dipolar sum over the spin density: 1 s on 4 vCPUs (Intel Xeon).", "r²SCAN single point with force-theorem magnetic anisotropy, continued from the converged state (3 atoms, 1,125 k-points, 9,000-point k-mesh for the non-self-consistent bands, spin-polarised): 52 s on 4 vCPUs (Intel Xeon).", "Together these used 4.0 vCPU-minutes."]}}